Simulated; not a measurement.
{"formula": "NiCr2Te4", "space_group": "Fd-3m", "property": "magnetic ground state among collinear orders", "method": {"name": "r²SCAN", "program": "dft", "known_error": "On metals of V to Ni other than oxides and halides in our tests, it told rightly whether a magnet has a net moment or is an antiferromagnet in 82 of 96, made strong magnets' net moments 14% too large on average, and gave moments to 13 of 22 that have no magnetic order. Its competing phases and elements may have used any of our builds. Put on one zero, their energies agreed within 0.13 meV per atom in nine of ten, but about one magnetic run in fifty ended in another state."}, "notes": ["The moments are spins alone, and a site's is that within a sphere whose radius is about 0.4 of its atom's shortest bond.", "The values with spin–orbit coupling rest on a further run, with no atom moved and the spins started along c. All the others leave it out.", "The polarisation is averaged over about 0.1 eV.", "Moments that are too large can reverse the polarisation's sign, as they do in iron.", "In our tests r²SCAN made most magnetic metals' net moments too large, a few by over half. A weak moment can be several times too large, and even a large one may not be real."], "caution": "Some of these results are doubtful; see the notes after them.", "values": {"magnetic_order": "ferrimagnetic", "kind_of_order_is_decided_in_this_method": true, "net_moment_μB_per_formula_unit": 4.98, "magnetisation_T": 0.34, "site_moments_μB": {"Ni": -0.68, "Cr": 3.11, "Te": -0.14}, "spin_polarisation_at_fermi_level_percent": 51, "with_spin_orbit": {"sizes_of_spin_moments_μB": {"Ni": 0.77, "Cr": 3.11}, "net_spin_moment_μB_per_formula_unit": 4.82}, "without_it_on_the_same_k_points": {"sizes_of_spin_moments_μB": {"Ni": 0.77, "Cr": 3.1}, "net_spin_moment_μB_per_formula_unit": 4.8}, "list_of_orders": [{"order": "parallel spins on Cr with Ni opposed", "energy_meV_per_magnetic_atom": 0}, {"order": "spins opposed in 1/3 of the Cr–Cr pairs at 3.92 Å and 2/3 at 6.79 Å (0.3 to 0.7 μB on Ni)", "energy_meV_per_magnetic_atom": 30}, {"order": "spins opposed in 1/3 of the Cr–Cr pairs at 3.92 Å and 2/3 at 6.79 Å (0.2 to 0.7 μB on Ni)", "energy_meV_per_magnetic_atom": 31}, {"order": "spins opposed in 1/3 of the Cr–Cr pairs at 3.92 Å and 2/3 at 6.79 Å (0.7 μB on only half of the Ni)", "energy_meV_per_magnetic_atom": 31}]}, "structure": {"origin_choice": 2, "cell": {"a": 11.088}, "sites": [["Ni", "8a", 0.125, 0.125, 0.125], ["Cr", "16d", 0.5, 0.5, 0.5], ["Te", "32e", 0.2539, 0.2539, 0.2539]], "relaxed_in": "r²SCAN", "starting_structure": "a calculated one, made by putting other elements into a structure from the Materials Project or the Crystallography Open Database and relaxing it with the learned potential PET-OMat"}, "ground_state": {"method": "r²SCAN", "program": "dft", "energy_above_hull_meV_per_atom": 32}, "notes_on_the_results": {"notes": ["By their coarse meshes of k-points, the list's energies can be several meV off.", "Spins are parallel out to 3.92 Å, and opposed in all of the Cr–Ni pairs at 4.60 Å and in none of the Ni–Ni pairs at 4.80 Å.", "This is the lowest state found from 14 collinear starts. The list's distances and energies, per Ni or Cr atom, are from rougher runs with fewer k-points, on the structure relaxed from parallel spins. With the two compared states relaxed and with the full k-points, the best other state whose large spins aren't parallel lies 14.8 meV per Ni or Cr atom higher. The list leaves out further states, from +33 up.", "The best other state, which lay at +30 meV per Ni or Cr atom in the rougher runs, has relaxed into a structure that differs from the ground state's by a strain of up to 2.1% and shifts of up to 0.09 Å. A start with parallel spins that is relaxed from there reaches no clearly lower form."]}}